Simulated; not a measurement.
{"formula": "Sc4AuC2Sb", "space_group": "P-6m2", "property": "optical response and colour of a metal", "method": {"name": "r²SCAN", "program": "dft", "known_error": "In our tests on 21 metals, its reflectance near 633 nm missed the measured one by 4 percentage points in the median, but by 19 to 28 in copper, TiN and AuAl₂, and in an earlier test by 38 in VN."}, "notes": ["The spectrum is that of independent particles, without local fields or spin–orbit coupling. The free electrons' damping isn't calculated, but taken as 0.1 eV. The transitions between bands are smeared by 0.1 eV, and their lifetimes, which would smooth peaks and dips, are left out.", "A reflectance is a flat surface's at normal incidence, and the colour is that of its mirror reflection in daylight. They and ε are means over polarisations. The film is free-standing and has that mean ε, and the sunlight is AM1.5G. The sphere is far smaller than the wavelength, and a value for a range is a mean over photon energy. The dip is the lowest clear local minimum from 390 to 750 nm, and its place is only rough.", "These are the figures of the magnetic order that is given, and can change much with that order. The plasma energy and colour can be far off if the moments are false.", "The lowest plasmon is taken as the first energy at which ε₁ rises through zero with an ε₂ under 2, or under 5 if that zero is sharp. The strongest peak of energy loss can lie far higher. Over 8 eV ε₁ often grazes zero, so the plasmon can be many eV wide, and another zero could have counted. Its energy hasn't been tested against measurement.", "The remaining notes are on the crystal's structure and ground state.", "r²SCAN can give a metal moments that are too large, or that the real one lacks, and can choose the wrong order."], "caution": "The crystal's structure or ground state is in some doubt; see the notes after the results.", "structure": {"cell": {"a": 3.409, "c": 13.816}, "sites": [["Sc", "2g", 0, 0, 0.3276], ["Sc", "2h", "1/3", "2/3", 0.1537], ["Au", "1a", 0, 0, 0], ["C", "2i", "2/3", "1/3", 0.2428], ["Sb", "1d", "1/3", "2/3", 0.5]], "relaxed_in": "r²SCAN", "starting_structure": "a calculated one from the Open Quantum Materials Database"}, "values": {"unscreened_plasma_energy_of_free_electrons_eV": 3.89, "least_unscreened_plasma_energy_over_polarisations_eV": 1.17, "polarisation_of_plasmon_and_onset": "across c", "lowest_plasmon_eV": 12.98, "interband_onset_eV": null, "reflectance_percent": {"450 nm": 52, "550 nm": 50, "633 nm": 45, "650 nm": 44}, "permittivity_at_633_nm": {"ε1": 8.4, "ε2": 15}, "dip_in_reflectance": {"wavelength_nm": 740, "reflectance_percent": 38}, "interband_ε2": {"0.5 eV": 36, "0.75 eV": 36, "1 eV": 17, "1.25 eV": 14, "1.5 eV": 8.5, "2 eV": 15, "3 eV": 11, "5 eV": 6.7}, "colour_CIELAB": {"L*": 75, "a*": -2, "b*": -2, "C*": 3}, "sunlight_absorbed_by_an_opaque_piece_percent": 49, "daylight_through_a_10_nm_film_percent": 26, "width_of_hyperbolic_range_eV": 0.0, "absorption_of_a_small_sphere_in_water_um2_per_um3": {"400 to 700 nm": 15, "700 to 1350 nm": 7.6}, "mean_interband_ε2_from_800_to_2500_nm": 22}, "ground_state": {"method": "r²SCAN", "program": "dft", "energy_above_hull_meV_per_atom": 34, "magnetic_order": "ferromagnetic", "kind_of_order_is_decided_in_this_method": false}, "notes_on_the_results": {"notes": ["The free electrons' plasma energy is 3.89 eV (4.7 across c and 1.2 along c). The plasmon is given for light polarised across c, where the crystal conducts best. That polarisation's ε₁ first rises through zero at 1.59 eV, but with an ε₂ of 9.9 that is too damped to count as a plasmon. The lowest zero that is sharp, or has little loss, is the plasmon at 12.98 eV.", "Up to 8 eV, the mean ε₂ of the transitions between bands has local peaks of 18 at 2.4 eV and 8.6 at 5.5 eV. For light polarised across c, the ε₂ of the transitions between bands is already over 1 at 0.3 eV, the lowest energy that is looked at, so no onset is given. A clear window, in which it stays under 1 just above the plasmon, is looked for only where the plasmon lies under 5 eV.", "At 633 nm, depending on the polarisation, it reflects 48% across c and 40% along c, a contrast of 8 points.", "Between 0.5 and 5 eV, a small sphere of it in water absorbs with its most prominent peak at 1.53 eV, where its cross-section for each volume is 12 μm² per μm³ and ε is −2.1 + 10i for the polarisation that absorbs most. By 5 eV that cross-section has risen further, to 64. The sphere's plasmon needs ε₁ near −3.5 and a small ε₂.", "From 0.3 eV, the lowest energy that is looked at, to 1.59 eV, ε₁ is negative for one polarisation and positive for another, and that is the widest of several such stretches. But to count as hyperbolic it has to be larger in size than ε₂ in both, and no such range is 0.05 eV wide. Within that stretch it comes nearest at 0.96 eV, where ε is −23 + 23i across c and 10 + 14i along c.", "The remaining notes are on the crystal's structure and ground state.", "The magnetic order is undecided, since a rougher run with opposed spins, which are slight within the atomic spheres, ended near or below parallel spins and wasn't followed up."]}, "run_times": {"this_property": ["r²SCAN single point with independent-particle optics (8 atoms, 900 k-points, 107 bands, k·p interpolation between the k-points, spin-polarised): 3.5 min on 4 vCPUs (AMD EPYC)."]}}